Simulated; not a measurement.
{"series": "X–H + H₂O → X–OH + H₂ (X is the site's own atom), at the dangling bond that H110 leaves in a stack of SiO₂ on Si(001) (model 3), and in stacks of the same bonding, by the channel's share of Ge", "what_changes": "the channel's share of Ge", "about": "These values are gathered from the members' own records, and the series may have further members that aren't given here. A pair of members is compared in the methods that have both. The methods disagree on it if two put it in opposite orders, each by more than any stated margin, and it's otherwise too close to tell if one is within that margin. Signs are counted likewise. A percentage is null where the mean size is within the margin. Agreement between methods doesn't show that they're right.", "quantities": [{"quantity": "the barrier from the start, in eV", "methods_and_checks": [{"for": ["25%: a dangling bond on Si, backed by three Si, with Si₀.₇₅Ge₀.₂₅"], "about": "Plane-wave PAW DFT, with waves that fade out about a cutoff of 510 eV and end at 561, the one k-point (¼, ¼, ¼) and 0.01 eV of Gaussian smearing. A learned potential proposed each route, and r²SCAN and HSE06 each relaxed its ends and its elastic band, unless a member's note says otherwise. The other hybrids are single points on HSE06's path, and the other functionals on r²SCAN's. Each member has its own lowest route, so the partner atoms can differ, as well as what the series changes. A route has a start and an end. Each is this route's own local minimum, with the reactants or the products side by side, and their lowest form can lie well under it. Against 10 measured activation energies of H₂'s reaction with dangling bonds and of the H's loss, with zero-point terms, HSE06 was 0.35 eV off on average (16% of their size). That missed our marks, but beat predicting no change between like cases. The others' mean misses were: HISS 0.36 eV (17%), r²SCAN 0.39 eV (18%). At the Si and Ge of a channel, its barriers counted from H₂ in the gas were on average 0.33 eV too low (21%), and its energies to free an H atom 0.48 eV too high (18%). Some of the measured barriers count from H₂ dissolved in the oxide, which could move that first error by 0.1 eV (6%) either way. Those are all in Si, SiGe, SiC or SiO₂, and no other material's, passivant's or step's energy was checked. On SiO₂ on strained Si₀.₇₅Ge₀.₂₅(001): The disorder of so small a cell leaves a built-in field of about 0.5 V/nm in the film, in HSE06, which shifts its levels with depth. The alloy's order has two planes of pure Si and two of half Ge in turn, which a trend with depth will follow. The three planes beside interface 2 have no Ge."}, {"for": ["50%: a dangling bond on Si, backed by two Si and one Ge, with Si₀.₅Ge₀.₅"], "about": "Plane-wave PAW DFT, with waves that fade out about a cutoff of 510 eV and end at 561, the one k-point (¼, ¼, ¼) and 0.01 eV of Gaussian smearing. A learned potential proposed each route, and r²SCAN and HSE06 each relaxed its ends and its elastic band, unless a member's note says otherwise. The other hybrids are single points on HSE06's path, and the other functionals on r²SCAN's. Each member has its own lowest route, so the partner atoms can differ, as well as what the series changes. A route has a start and an end. Each is this route's own local minimum, with the reactants or the products side by side, and their lowest form can lie well under it. Against 10 measured activation energies of H₂'s reaction with dangling bonds and of the H's loss, with zero-point terms, HSE06 was 0.35 eV off on average (16% of their size). That missed our marks, but beat predicting no change between like cases. The others' mean misses were: HISS 0.36 eV (17%), r²SCAN 0.39 eV (18%). At the Si and Ge of a channel, its barriers counted from H₂ in the gas were on average 0.33 eV too low (21%), and its energies to free an H atom 0.48 eV too high (18%). Some of the measured barriers count from H₂ dissolved in the oxide, which could move that first error by 0.1 eV (6%) either way. Those are all in Si, SiGe, SiC or SiO₂, and no other material's, passivant's or step's energy was checked. On SiO₂ on strained Si₀.₅Ge₀.₅(001): The disorder of so small a cell leaves a built-in field of about 0.5 V/nm in the film, in HSE06, which shifts its levels with depth."}], "members": [{"member": "25%: a dangling bond on Si, backed by three Si, with Si₀.₇₅Ge₀.₂₅", "HSE06": 1.26, "HISS": 1.45, "r²SCAN": 1.22, "r²SCAN+rVV10": 1.21, "RPBE": 1.12}, {"member": "50%: a dangling bond on Si, backed by two Si and one Ge, with Si₀.₅Ge₀.₅", "HSE06": 1.25, "HISS": 1.44, "r²SCAN": 1.21, "r²SCAN+rVV10": 1.2, "RPBE": 1.11}], "agreement": {"margin": 0.05, "all methods": {"on_each_member's_sign": {"agree": 2, "disagree": 0}, "on_each_pair's_order": {"agree": 0, "disagree": 0, "too_close_to_tell": 1}}, "HISS against HSE06": {"on_each_member's_sign": {"agree": 2, "disagree": 0}, "on_each_pair's_order": {"agree": 0, "disagree": 0, "too_close_to_tell": 1}, "mean_difference": 0.19, "mean_absolute_difference_as_percent_of_the_mean_size": 15.1, "mean_absolute_difference_in_changes_between_members_as_percent_of_their_mean_size": null}, "r²SCAN against HSE06": {"on_each_member's_sign": {"agree": 2, "disagree": 0}, "on_each_pair's_order": {"agree": 0, "disagree": 0, "too_close_to_tell": 1}, "mean_difference": -0.04, "mean_absolute_difference_as_percent_of_the_mean_size": 3.2, "mean_absolute_difference_in_changes_between_members_as_percent_of_their_mean_size": null}, "r²SCAN+rVV10 against HSE06": {"on_each_member's_sign": {"agree": 2, "disagree": 0}, "on_each_pair's_order": {"agree": 0, "disagree": 0, "too_close_to_tell": 1}, "mean_difference": -0.05, "mean_absolute_difference_as_percent_of_the_mean_size": 4.0, "mean_absolute_difference_in_changes_between_members_as_percent_of_their_mean_size": null}, "RPBE against HSE06": {"on_each_member's_sign": {"agree": 2, "disagree": 0}, "on_each_pair's_order": {"agree": 0, "disagree": 0, "too_close_to_tell": 1}, "mean_difference": -0.14, "mean_absolute_difference_as_percent_of_the_mean_size": 11.2, "mean_absolute_difference_in_changes_between_members_as_percent_of_their_mean_size": null}}}, {"quantity": "the reverse barrier, in eV", "methods_and_checks": [{"for": ["25%: a dangling bond on Si, backed by three Si, with Si₀.₇₅Ge₀.₂₅"], "about": "Plane-wave PAW DFT, with waves that fade out about a cutoff of 510 eV and end at 561, the one k-point (¼, ¼, ¼) and 0.01 eV of Gaussian smearing. A learned potential proposed each route, and r²SCAN and HSE06 each relaxed its ends and its elastic band, unless a member's note says otherwise. The other hybrids are single points on HSE06's path, and the other functionals on r²SCAN's. Each member has its own lowest route, so the partner atoms can differ, as well as what the series changes. A route has a start and an end. Each is this route's own local minimum, with the reactants or the products side by side, and their lowest form can lie well under it. Against 10 measured activation energies of H₂'s reaction with dangling bonds and of the H's loss, with zero-point terms, HSE06 was 0.35 eV off on average (16% of their size). That missed our marks, but beat predicting no change between like cases. The others' mean misses were: HISS 0.36 eV (17%), r²SCAN 0.39 eV (18%). At the Si and Ge of a channel, its barriers counted from H₂ in the gas were on average 0.33 eV too low (21%), and its energies to free an H atom 0.48 eV too high (18%). Some of the measured barriers count from H₂ dissolved in the oxide, which could move that first error by 0.1 eV (6%) either way. Those are all in Si, SiGe, SiC or SiO₂, and no other material's, passivant's or step's energy was checked. On SiO₂ on strained Si₀.₇₅Ge₀.₂₅(001): The disorder of so small a cell leaves a built-in field of about 0.5 V/nm in the film, in HSE06, which shifts its levels with depth. The alloy's order has two planes of pure Si and two of half Ge in turn, which a trend with depth will follow. The three planes beside interface 2 have no Ge."}, {"for": ["50%: a dangling bond on Si, backed by two Si and one Ge, with Si₀.₅Ge₀.₅"], "about": "Plane-wave PAW DFT, with waves that fade out about a cutoff of 510 eV and end at 561, the one k-point (¼, ¼, ¼) and 0.01 eV of Gaussian smearing. A learned potential proposed each route, and r²SCAN and HSE06 each relaxed its ends and its elastic band, unless a member's note says otherwise. The other hybrids are single points on HSE06's path, and the other functionals on r²SCAN's. Each member has its own lowest route, so the partner atoms can differ, as well as what the series changes. A route has a start and an end. Each is this route's own local minimum, with the reactants or the products side by side, and their lowest form can lie well under it. Against 10 measured activation energies of H₂'s reaction with dangling bonds and of the H's loss, with zero-point terms, HSE06 was 0.35 eV off on average (16% of their size). That missed our marks, but beat predicting no change between like cases. The others' mean misses were: HISS 0.36 eV (17%), r²SCAN 0.39 eV (18%). At the Si and Ge of a channel, its barriers counted from H₂ in the gas were on average 0.33 eV too low (21%), and its energies to free an H atom 0.48 eV too high (18%). Some of the measured barriers count from H₂ dissolved in the oxide, which could move that first error by 0.1 eV (6%) either way. Those are all in Si, SiGe, SiC or SiO₂, and no other material's, passivant's or step's energy was checked. On SiO₂ on strained Si₀.₅Ge₀.₅(001): The disorder of so small a cell leaves a built-in field of about 0.5 V/nm in the film, in HSE06, which shifts its levels with depth."}], "members": [{"member": "25%: a dangling bond on Si, backed by three Si, with Si₀.₇₅Ge₀.₂₅", "HSE06": 1.41, "HISS": 1.57, "r²SCAN": 1.42, "r²SCAN+rVV10": 1.41, "RPBE": 1.35}, {"member": "50%: a dangling bond on Si, backed by two Si and one Ge, with Si₀.₅Ge₀.₅", "HSE06": 1.38, "HISS": 1.54, "r²SCAN": 1.38, "r²SCAN+rVV10": 1.38, "RPBE": 1.31}], "agreement": {"margin": 0.05, "all methods": {"on_each_member's_sign": {"agree": 2, "disagree": 0}, "on_each_pair's_order": {"agree": 0, "disagree": 0, "too_close_to_tell": 1}}, "HISS against HSE06": {"on_each_member's_sign": {"agree": 2, "disagree": 0}, "on_each_pair's_order": {"agree": 0, "disagree": 0, "too_close_to_tell": 1}, "mean_difference": 0.16, "mean_absolute_difference_as_percent_of_the_mean_size": 11.5, "mean_absolute_difference_in_changes_between_members_as_percent_of_their_mean_size": null}, "r²SCAN against HSE06": {"on_each_member's_sign": {"agree": 2, "disagree": 0}, "on_each_pair's_order": {"agree": 0, "disagree": 0, "too_close_to_tell": 1}, "mean_difference": 0.005, "mean_absolute_difference_as_percent_of_the_mean_size": 0.4, "mean_absolute_difference_in_changes_between_members_as_percent_of_their_mean_size": null}, "r²SCAN+rVV10 against HSE06": {"on_each_member's_sign": {"agree": 2, "disagree": 0}, "on_each_pair's_order": {"agree": 0, "disagree": 0, "too_close_to_tell": 1}, "mean_difference": 0.0, "mean_absolute_difference_as_percent_of_the_mean_size": 0.0, "mean_absolute_difference_in_changes_between_members_as_percent_of_their_mean_size": null}, "RPBE against HSE06": {"on_each_member's_sign": {"agree": 2, "disagree": 0}, "on_each_pair's_order": {"agree": 0, "disagree": 0, "too_close_to_tell": 1}, "mean_difference": -0.065, "mean_absolute_difference_as_percent_of_the_mean_size": 4.7, "mean_absolute_difference_in_changes_between_members_as_percent_of_their_mean_size": null}}}, {"quantity": "the reaction energy, in eV", "methods_and_checks": [{"for": ["25%: a dangling bond on Si, backed by three Si, with Si₀.₇₅Ge₀.₂₅"], "about": "Plane-wave PAW DFT, with waves that fade out about a cutoff of 510 eV and end at 561, the one k-point (¼, ¼, ¼) and 0.01 eV of Gaussian smearing. A learned potential proposed each route, and r²SCAN and HSE06 each relaxed its ends and its elastic band, unless a member's note says otherwise. The other hybrids are single points on HSE06's path, and the other functionals on r²SCAN's. Each member has its own lowest route, so the partner atoms can differ, as well as what the series changes. A route has a start and an end. Each is this route's own local minimum, with the reactants or the products side by side, and their lowest form can lie well under it. Against 10 measured activation energies of H₂'s reaction with dangling bonds and of the H's loss, with zero-point terms, HSE06 was 0.35 eV off on average (16% of their size). That missed our marks, but beat predicting no change between like cases. The others' mean misses were: HISS 0.36 eV (17%), r²SCAN 0.39 eV (18%). At the Si and Ge of a channel, its barriers counted from H₂ in the gas were on average 0.33 eV too low (21%), and its energies to free an H atom 0.48 eV too high (18%). Some of the measured barriers count from H₂ dissolved in the oxide, which could move that first error by 0.1 eV (6%) either way. Those are all in Si, SiGe, SiC or SiO₂, and no other material's, passivant's or step's energy was checked. On SiO₂ on strained Si₀.₇₅Ge₀.₂₅(001): The disorder of so small a cell leaves a built-in field of about 0.5 V/nm in the film, in HSE06, which shifts its levels with depth. The alloy's order has two planes of pure Si and two of half Ge in turn, which a trend with depth will follow. The three planes beside interface 2 have no Ge."}, {"for": ["50%: a dangling bond on Si, backed by two Si and one Ge, with Si₀.₅Ge₀.₅"], "about": "Plane-wave PAW DFT, with waves that fade out about a cutoff of 510 eV and end at 561, the one k-point (¼, ¼, ¼) and 0.01 eV of Gaussian smearing. A learned potential proposed each route, and r²SCAN and HSE06 each relaxed its ends and its elastic band, unless a member's note says otherwise. The other hybrids are single points on HSE06's path, and the other functionals on r²SCAN's. Each member has its own lowest route, so the partner atoms can differ, as well as what the series changes. A route has a start and an end. Each is this route's own local minimum, with the reactants or the products side by side, and their lowest form can lie well under it. Against 10 measured activation energies of H₂'s reaction with dangling bonds and of the H's loss, with zero-point terms, HSE06 was 0.35 eV off on average (16% of their size). That missed our marks, but beat predicting no change between like cases. The others' mean misses were: HISS 0.36 eV (17%), r²SCAN 0.39 eV (18%). At the Si and Ge of a channel, its barriers counted from H₂ in the gas were on average 0.33 eV too low (21%), and its energies to free an H atom 0.48 eV too high (18%). Some of the measured barriers count from H₂ dissolved in the oxide, which could move that first error by 0.1 eV (6%) either way. Those are all in Si, SiGe, SiC or SiO₂, and no other material's, passivant's or step's energy was checked. On SiO₂ on strained Si₀.₅Ge₀.₅(001): The disorder of so small a cell leaves a built-in field of about 0.5 V/nm in the film, in HSE06, which shifts its levels with depth."}], "members": [{"member": "25%: a dangling bond on Si, backed by three Si, with Si₀.₇₅Ge₀.₂₅", "HSE06": -0.15, "HISS": -0.12, "r²SCAN": -0.19, "r²SCAN+rVV10": -0.19, "RPBE": -0.23}, {"member": "50%: a dangling bond on Si, backed by two Si and one Ge, with Si₀.₅Ge₀.₅", "HSE06": -0.13, "HISS": -0.1, "r²SCAN": -0.17, "r²SCAN+rVV10": -0.18, "RPBE": -0.21}], "agreement": {"margin": 0.05, "all methods": {"on_each_member's_sign": {"agree": 2, "disagree": 0}, "on_each_pair's_order": {"agree": 0, "disagree": 0, "too_close_to_tell": 1}}, "HISS against HSE06": {"on_each_member's_sign": {"agree": 2, "disagree": 0}, "on_each_pair's_order": {"agree": 0, "disagree": 0, "too_close_to_tell": 1}, "mean_difference": 0.03, "mean_absolute_difference_as_percent_of_the_mean_size": 21.4, "mean_absolute_difference_in_changes_between_members_as_percent_of_their_mean_size": null}, "r²SCAN against HSE06": {"on_each_member's_sign": {"agree": 2, "disagree": 0}, "on_each_pair's_order": {"agree": 0, "disagree": 0, "too_close_to_tell": 1}, "mean_difference": -0.04, "mean_absolute_difference_as_percent_of_the_mean_size": 28.6, "mean_absolute_difference_in_changes_between_members_as_percent_of_their_mean_size": null}, "r²SCAN+rVV10 against HSE06": {"on_each_member's_sign": {"agree": 2, "disagree": 0}, "on_each_pair's_order": {"agree": 0, "disagree": 0, "too_close_to_tell": 1}, "mean_difference": -0.045, "mean_absolute_difference_as_percent_of_the_mean_size": 32.1, "mean_absolute_difference_in_changes_between_members_as_percent_of_their_mean_size": null}, "RPBE against HSE06": {"on_each_member's_sign": {"agree": 2, "disagree": 0}, "on_each_pair's_order": {"agree": 0, "disagree": 0, "too_close_to_tell": 1}, "mean_difference": -0.08, "mean_absolute_difference_as_percent_of_the_mean_size": 57.1, "mean_absolute_difference_in_changes_between_members_as_percent_of_their_mean_size": null}}}, {"quantity": "the top's height over the separated reactants, with the site neutral, any molecule in the gas and any carrier at the band edge of the material that each member names, in eV", "methods_and_checks": [{"for": ["25%: a dangling bond on Si, backed by three Si, with Si₀.₇₅Ge₀.₂₅"], "about": "Plane-wave PAW DFT, with waves that fade out about a cutoff of 510 eV and end at 561, the one k-point (¼, ¼, ¼) and 0.01 eV of Gaussian smearing. A learned potential proposed each route, and r²SCAN and HSE06 each relaxed its ends and its elastic band, unless a member's note says otherwise. The other hybrids are single points on HSE06's path, and the other functionals on r²SCAN's. Each member has its own lowest route, so the partner atoms can differ, as well as what the series changes. A route has a start and an end. Each is this route's own local minimum, with the reactants or the products side by side, and their lowest form can lie well under it. Against 10 measured activation energies of H₂'s reaction with dangling bonds and of the H's loss, with zero-point terms, HSE06 was 0.35 eV off on average (16% of their size). That missed our marks, but beat predicting no change between like cases. The others' mean misses were: HISS 0.36 eV (17%), r²SCAN 0.39 eV (18%). At the Si and Ge of a channel, its barriers counted from H₂ in the gas were on average 0.33 eV too low (21%), and its energies to free an H atom 0.48 eV too high (18%). Some of the measured barriers count from H₂ dissolved in the oxide, which could move that first error by 0.1 eV (6%) either way. Those are all in Si, SiGe, SiC or SiO₂, and no other material's, passivant's or step's energy was checked. On SiO₂ on strained Si₀.₇₅Ge₀.₂₅(001): The disorder of so small a cell leaves a built-in field of about 0.5 V/nm in the film, in HSE06, which shifts its levels with depth. The alloy's order has two planes of pure Si and two of half Ge in turn, which a trend with depth will follow. The three planes beside interface 2 have no Ge."}, {"for": ["50%: a dangling bond on Si, backed by two Si and one Ge, with Si₀.₅Ge₀.₅"], "about": "Plane-wave PAW DFT, with waves that fade out about a cutoff of 510 eV and end at 561, the one k-point (¼, ¼, ¼) and 0.01 eV of Gaussian smearing. A learned potential proposed each route, and r²SCAN and HSE06 each relaxed its ends and its elastic band, unless a member's note says otherwise. The other hybrids are single points on HSE06's path, and the other functionals on r²SCAN's. Each member has its own lowest route, so the partner atoms can differ, as well as what the series changes. A route has a start and an end. Each is this route's own local minimum, with the reactants or the products side by side, and their lowest form can lie well under it. Against 10 measured activation energies of H₂'s reaction with dangling bonds and of the H's loss, with zero-point terms, HSE06 was 0.35 eV off on average (16% of their size). That missed our marks, but beat predicting no change between like cases. The others' mean misses were: HISS 0.36 eV (17%), r²SCAN 0.39 eV (18%). At the Si and Ge of a channel, its barriers counted from H₂ in the gas were on average 0.33 eV too low (21%), and its energies to free an H atom 0.48 eV too high (18%). Some of the measured barriers count from H₂ dissolved in the oxide, which could move that first error by 0.1 eV (6%) either way. Those are all in Si, SiGe, SiC or SiO₂, and no other material's, passivant's or step's energy was checked. On SiO₂ on strained Si₀.₅Ge₀.₅(001): The disorder of so small a cell leaves a built-in field of about 0.5 V/nm in the film, in HSE06, which shifts its levels with depth."}], "members": [{"member": "25%: a dangling bond on Si, backed by three Si, with Si₀.₇₅Ge₀.₂₅", "HSE06": 1.74, "HISS": 1.83, "r²SCAN": 1.46, "r²SCAN+rVV10": 1.25, "RPBE": 2.07}, {"member": "50%: a dangling bond on Si, backed by two Si and one Ge, with Si₀.₅Ge₀.₅", "HSE06": 1.73, "HISS": 1.82, "r²SCAN": 1.45, "r²SCAN+rVV10": 1.23, "RPBE": 2.06}], "agreement": {"margin": 0.05, "all methods": {"on_each_member's_sign": {"agree": 2, "disagree": 0}, "on_each_pair's_order": {"agree": 0, "disagree": 0, "too_close_to_tell": 1}}, "HISS against HSE06": {"on_each_member's_sign": {"agree": 2, "disagree": 0}, "on_each_pair's_order": {"agree": 0, "disagree": 0, "too_close_to_tell": 1}, "mean_difference": 0.09, "mean_absolute_difference_as_percent_of_the_mean_size": 5.2, "mean_absolute_difference_in_changes_between_members_as_percent_of_their_mean_size": null}, "r²SCAN against HSE06": {"on_each_member's_sign": {"agree": 2, "disagree": 0}, "on_each_pair's_order": {"agree": 0, "disagree": 0, "too_close_to_tell": 1}, "mean_difference": -0.28, "mean_absolute_difference_as_percent_of_the_mean_size": 16.1, "mean_absolute_difference_in_changes_between_members_as_percent_of_their_mean_size": null}, "r²SCAN+rVV10 against HSE06": {"on_each_member's_sign": {"agree": 2, "disagree": 0}, "on_each_pair's_order": {"agree": 0, "disagree": 0, "too_close_to_tell": 1}, "mean_difference": -0.495, "mean_absolute_difference_as_percent_of_the_mean_size": 28.5, "mean_absolute_difference_in_changes_between_members_as_percent_of_their_mean_size": null}, "RPBE against HSE06": {"on_each_member's_sign": {"agree": 2, "disagree": 0}, "on_each_pair's_order": {"agree": 0, "disagree": 0, "too_close_to_tell": 1}, "mean_difference": 0.33, "mean_absolute_difference_as_percent_of_the_mean_size": 19.0, "mean_absolute_difference_in_changes_between_members_as_percent_of_their_mean_size": null}}}]}